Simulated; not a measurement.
{"formula": "SrGaMoO5", "space_group": "C2/c", "property": "dielectric response", "method": {"name": "r²SCAN+U (U = 2.7 eV on Mo) finite displacements for the vibrations and the Born charges, by forces and Berry phases, and HSE06 perturbation theory for the electronic permittivity, at 0 K, in its magnetic order", "program": "dft", "known_error": "In our tests of this method on magnetic insulators in which HSE06 gave a value, most of them with a U, the electronic permittivity was typically 5% from the measured one (12 crystals, whose mean errors reached 10%), and the static one typically 7% (15, many measured at room temperature, whose mean errors reached 21%), but no tested crystal had a moment on a 4d or 5d metal."}, "notes": ["Perturbation theory here doesn't take r²SCAN with spin, so the electronic permittivity is HSE06's, on the same structure.", "The indices and the reflectance, at normal incidence, hold well below the gap and above the vibrations, and the polarisability is by Clausius and Mossotti's relation. A single permittivity is a mean over directions, and the single index and the reflectance follow from the mean electronic permittivity. The principal indices are listed lowest first, and the birefringence is their spread.", "Tensors have x along a and y in the plane of a and b, and a Born tensor is that of the atom at its site's listed position, with a row for each direction of the field. An element's sites are numbered in the structure's order.", "The listed frequencies are harmonic, at Γ and transverse, with each degenerate set given once, and a negative one is imaginary. Stability away from Γ wasn't calculated.", "The remaining notes are on the crystal's structure and ground state.", "The gap in r²SCAN+U may be too narrow, but a U on Mo or W can also open a gap in a crystal that is really a metal.", "r²SCAN+U can choose the wrong magnetic order, or give one to a crystal that really has none.", "A U can give moments to a compound with one d electron that really has none, as it does the metal SrVO₃, and VO₂, whose ions really pair."], "caution": "Some of these results are doubtful; see the notes after them.", "values": {"static_permittivity": null, "electronic_permittivity": 4.99, "ionic_permittivity": null, "refractive_index": 2.23, "principal_refractive_indices": [2.023, 2.048, 2.583], "birefringence": 0.56, "reflectance_below_the_gap": 0.145, "electronic_polarisability_Å3_per_formula_unit": 14.7, "static_permittivity_tensor": null, "electronic_permittivity_tensor": [[4.55, 0, -0.87], [0, 4.09, 0], [-0.87, 0, 6.32]], "born_charges_e": [{"site": "Sr", "mean": 2.51, "tensor": [[2.63, 0, 0.3], [0, 2.61, 0], [0.3, 0, 2.3]]}, {"site": "Ga", "mean": 3.28, "tensor": [[3.2, 0, 0.84], [0, 3.63, 0], [-0.04, 0, 3.02]]}, {"site": "Mo", "mean": 7.15, "tensor": [[6.85, 0.21, -1.25], [0.85, 5.82, 0.18], [0.39, 0.84, 8.79]]}, {"site": "O1", "mean": -3.1, "tensor": [[-1.79, 0, 2.38], [0, -1.55, 0], [1.6, 0, -5.97]]}, {"site": "O2", "mean": -2.27, "tensor": [[-1.72, 0.05, -0.04], [-0.09, -3.11, -0.71], [-0.06, -0.8, -1.97]]}, {"site": "O3", "mean": -2.65, "tensor": [[-3.72, -0.86, -1.1], [-1.05, -2.14, -0.43], [-1.06, -0.5, -2.1]]}], "infrared_active_frequencies_cm-1": [86, 136, 140, 152, 167, 191, 213, 238, 273, 274, 297, 310, 333, 359, 375, 408, 442, 445, 453, 533, 587, 610, 643, 766], "permittivity_that_each_adds": null, "other_optical_frequencies_cm-1": [-184, 83, 113, 133, 166, 192, 194, 226, 235, 294, 311, 354, 384, 393, 462, 469, 499, 634, 647, 799, 806], "highest_polar_longitudinal_frequency_cm-1": 811}, "structure": {"cell": {"a": 6.893, "b": 9.213, "c": 7.486, "beta": 114.72}, "sites": [["Sr", "4e", 0, 0.326, 0.25], ["Ga", "4e", 0, 0.6903, 0.25], ["Mo", "4a", 0, 0, 0], ["O", "4e", 0, 0.0563, 0.25], ["O", "8f", 0.0946, 0.2046, 0.5946], ["O", "8f", 0.2049, 0.4405, 0.9069]], "relaxed_in": "r²SCAN+U (U = 2.7 eV on Mo)", "starting_structure": "a calculated one from the Alexandria database"}, "ground_state": {"method": "r²SCAN+U", "program": "dft", "energy_above_hull_meV_per_atom": 66, "magnetic_order": "antiferromagnetic"}, "notes_on_the_results": {"notes": ["The static permittivity is too unsure to count as a result. A vibration at Γ is imaginary, at 184i cm⁻¹, so in r²SCAN+U the crystal would distort, unless zero-point motion or heat holds it. The ions' response holds only at a minimum. Moving the atoms along the vibration at 184i cm⁻¹ would lower the space group to P-1. As calculated, the static permittivity would be 13.2 along b, and from 19.2 to 42.9 in the plane of a and c, with a mean of 25.1.", "The lowest optical vibration's kinetic energy is 81% O and 11% Ga, and the highest one's 100% O.", "By site, the lowest vibration's kinetic energy is 38% O3, 32% O1, 11% Ga and 11% O2.", "Where the gap without exact exchange is narrow or closed, as it is here, HSE06's electronic permittivity can be far off.", "The structure's symmetry forbids piezoelectricity.", "For comparison, the crystal was relaxed again and calculated wholly in PBEsol, with a U of 4.38 eV on Mo. Its volume there is 0.6% smaller. Its gap on the k-mesh is then 1.16 eV. That gives a mean electronic permittivity of 5.45 and no firm static one, with the lowest vibration at 151i cm⁻¹. That relaxation, and any run in PBEsol with phonons or Berry phases, count in this record's times, but not in its values."]}, "run_times": {"this_property": ["r²SCAN+U finite-difference Γ-point phonons with their ground state (32 atoms, 60 k-points, spin-polarised): 33 min on 16 vCPUs (Intel Xeon).", "r²SCAN+U single point with Berry-phase polarisation, 25 runs (32 atoms, 120 k-points, spin-polarised): 42 s to 4.6 min each on 16 vCPUs, summing to 77 min.", "HSE06 single point (32 atoms, 24 k-points, spin-polarised): 18 min on 16 vCPUs (Intel Xeon).", "HSE06 DFPT permittivity and Born charges with their ground state (32 atoms, 24 k-points, further k-points of its own for the field's response, spin-polarised): 52 min on 32 vCPUs (Intel Xeon).", "PBEsol+U single point, 2 runs (32 atoms, 24 k-points, spin-polarised): 23 to 24 s each on 4 vCPUs (Intel Xeon).", "PBEsol+U single point (32 atoms, 90 k-points, spin-polarised): 23 s on 16 vCPUs (Intel Xeon).", "PBEsol+U search for the lowest filling of the orbitals (32 atoms, 8 k-points, spin-polarised, light settings): 3.5 min on 4 vCPUs (Intel Xeon).", "PBEsol+U relaxation (32 atoms, 24 k-points, spin-polarised, 6 steps): 16 s on 16 vCPUs (Intel Xeon).", "PBEsol+U single point with band energies, 3 runs (32 atoms, 90 k-points, spin-polarised): from 30 s (bands at 10 k-points) to 53 s (bands at 71 k-points) on 16 vCPUs (Intel Xeon), summing to 2.0 min.", "PBEsol+U DFPT Γ-point phonons, permittivity and Born charges with their ground state (32 atoms, 60 k-points, further k-points of its own for the field's response, spin-polarised): 14 min on 16 vCPUs (Intel Xeon).", "Together these used 67 vCPU-hours."]}}